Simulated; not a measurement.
{"film": "amorphous SiOₓ with x = 1.5", "guest": "Ir", "method": "Plane-wave PAW DFT in our DFT code, at Γ, in fixed periodic cells with one added atom of the guest. Many starts were proposed by a learned potential, and r²SCAN found every structure here, with a cutoff of 330 eV, coarse grids and a held total spin. Energies are single points at those structures, with a free spin and the program's search for lower electronic states, in r²SCAN, r²SCAN+rVV10 and PBEsol at 570 eV, and in HSE06 and DD-PBE0 at 510 eV. (The cutoffs are smooth, and the program's warnings quote their upper ends, 10% higher.) Another method may prefer another site, spin or path than r²SCAN's. DD-PBE0 is PBE0 with 1/ε∞ of exact exchange, here 0.39. A full shell with a wide gap was tested for a magnetic state only in r²SCAN. There is no spin–orbit coupling, and no thermal or zero-point term. A cell's highest filled and lowest empty Kohn–Sham levels are given where they lie at the guest, shifted for its images, which can put them outside the gap.", "cells": "The film is modelled by 5 periodic cells, with no surface, which were chosen from 12 for a low energy and a wide gap. Each was built from chosen groups, with no dangling bond, by Wooten, Winer and Weaire's bond switching on our own rough springs, at a chosen 2.2 g/cm³, so its chemistry is assumed, and a deposited film has more defects. The learned potential PET-MAD-S 1.6 then relaxed each, with or without a brief anneal, and kept whichever of 60 or more local disturbances lowered it, and r²SCAN+rVV10 relaxed it to zero stress. This record uses 2 of them.", "check_against_measurements": "We found no measured energy of solution or charge level to check these against. Ten ions' bonds in silica, two silicate glasses and As₂Se₃ were a mean of 3.7% from those in X-ray absorption, and mostly too long, which missed our mark of 3%. The measured ions have compensating charges nearby, which these lack, and six are in a glass of another composition.", "known_errors": "Cells scatter by a median 0.14 eV, and in 10 trials another seed's first search moved the stablest energy by a mean of 0.15 eV (each about 6% of a typical one), and at worst by 0.65 eV. In cells four times as large, 9 energies at charge +1 moved by a mean of 0.02 eV (about 1%), 16 at +2 by 0.10 eV (2%), and 10 at higher charges by 0.25 eV (5%), and at worst by 0.53 eV. About a tenth of charged sites have a potential that is centred away from the guest, and can be further off. VASP's r²SCAN, at the same structures, differed from 21 energies of solution by a mean of 0.04 eV (1.5%). A search twice as hard found a site over 0.1 eV lower for 16 of 81 charges, and ended that much higher for 3. Real films have rarer and deeper sites, and other defects, than a few small cells do, and their density may differ.", "film_alone": {"atoms_in_a_cell": {"Si": 44, "O": 66}, "density_g_per_cm3": 2.22, "r²SCAN_permittivity_at_Γ_as_a_median_of_three_cells": {"static": 4.45, "optical": 2.58}, "gap_at_Γ_eV": {"r²SCAN": 3.25, "r²SCAN+rVV10": 3.2, "PBEsol": 2.83, "HSE06": 4.02, "DD-PBE0": 5.84}}, "definitions": "An energy of solution is that of moving one atom from its own crystal (fcc Ir, relaxed in each semilocal method on a dense mesh), or from the vacuum, to the lowest site found in a cell. Any electrons go to or from the middle of that method's gap. A real contact sets another Fermi level, and each eV higher adds the charge × 1 eV, so a negative energy needn't mean that the metal dissolves. A charge is the whole cell's, and needn't be the guest's oxidation state. Its images are corrected by Kumagai and Oba's scheme. Charges from −1 to +3 were tried. A learned potential relaxed over 100 starts in a cell, in its voids and its bonds, and at each charge r²SCAN relaxed the lowest few and some others. In cell 2 r²SCAN also started from low sites found there for Rh. The guest replaces no atom, so a slow reaction with the film could end lower. A charge has values only if r²SCAN leaves no loose electron, hole or spin in the film in at least half of the cells, though the film's own bonds may take up or give a pair of electrons. A level under 0 or over the gap lies in a band. Two of the film's atoms count as bonded up to 0.33 Å over their covalent radii's sum, unless both are Si, Ge, B or P and they share two or more N, O or C neighbours. A bond is listed as broken or made only if their distance also changes by over 0.5 Å, and a metal's contacts with metals, Si or Ge aren't listed.", "stablest_charge_at_mid-gap": {"r²SCAN": "0", "r²SCAN+rVV10": "0", "PBEsol": "−1", "HSE06": "0", "DD-PBE0": "0"}, "its_mean_energy_of_solution_eV": {"from_its_crystal": {"r²SCAN": 1.14, "r²SCAN+rVV10": 1.17, "PBEsol": 1.08}, "from_the_free_atom": {"r²SCAN": -5.97, "r²SCAN+rVV10": -6.4, "PBEsol": -7.3, "HSE06": -5.32, "DD-PBE0": -4.92}}, "references'_moments_μB": {"the_free_atom": 3.0}, "mean_charge_levels_over_the_valence_edge_eV": {"r²SCAN": {"+3/+2": -1.04, "+2/+1": -0.74, "+1/0": 0.95, "0/−1": 1.66}, "r²SCAN+rVV10": {"+3/+2": -1.01, "+2/+1": -0.75, "+1/0": 0.93, "0/−1": 1.66}, "PBEsol": {"+3/+1": -1.02, "+1/0": 0.89, "0/−1": 1.33}, "HSE06": {"+3/+2": -0.52, "+2/+1": -0.47, "+1/0": 1.54, "0/−1": 2.09}, "DD-PBE0": {"+3/+2": 0.34, "+2/+1": 0.47, "+1/0": 2.56, "0/−1": 3.17}}, "methods_agree_on": {"the_stablest_charge": false, "the_sign_from_its_crystal": true, "the_sign_from_the_free_atom": true}, "by_charge": {"−1": {"mean_from_its_crystal_eV": {"r²SCAN": 1.18, "r²SCAN+rVV10": 1.23, "PBEsol": 1.08}, "mean_from_the_free_atom_eV": {"r²SCAN": -5.93, "r²SCAN+rVV10": -6.35, "PBEsol": -7.3, "HSE06": -5.25, "DD-PBE0": -4.67}, "r²SCAN_lowest_sites": {"cell 1": {"from_its_crystal_eV": 1.04, "charge_correction_in_that_eV": 0.33, "film's_bonds_changed": {"broken": {"Si–Si": 4, "Si–O": 3}, "made": {"Si–O": 3}}, "neighbours_Å": "Si 2.19, Si 2.21, Si 2.37, Si 2.39, Si 2.42, Si 2.51", "cell's_moment_μB": 0, "highest_filled_level": {"over_the_film's_valence_edge_eV": 1.59, "share_on_the_guest": 0.17}, "atoms_within_3.6_Å_of_the_guest_xyz": "Si -1.63 -0.84 -1.18; Si 0.53 1.58 1.45; Si 1.66 -0.93 -1.41; Si -0.32 2.01 -1.26; Si 1.01 -1.22 1.84; Si -1.27 -1.28 1.74; O -0.29 1.86 2.80; O -1.04 3.24 -0.31; O -3.17 -1.06 -0.69; O -1.61 -1.23 -2.75; O 1.04 -1.77 -2.74; O 2.66 -2.09 -0.67; O 1.76 2.60 1.45; O 1.01 2.74 -1.89; O -1.32 1.96 -2.60; O 2.00 -0.33 2.90; O 2.79 -0.03 -2.21; Si 2.05 -2.88 0.64"}, "cell 2": {"from_its_crystal_eV": 1.31, "charge_correction_in_that_eV": 0.36, "film's_bonds_changed": {"broken": {"Si–Si": 2}, "made": {"Si–Si": 1}}, "neighbours_Å": "Si 2.27, Si 2.37, Si 2.38, Si 2.42, Si 2.59", "cell's_moment_μB": 0, "highest_filled_level": {"over_the_film's_valence_edge_eV": 1.43, "share_on_the_guest": 0.3}, "lowest_empty_level": {"over_the_film's_valence_edge_eV": 3.23, "share_on_the_guest": 0.28}, "atoms_within_3.6_Å_of_the_guest_xyz": "Si 2.03 0.33 -0.97; Si 0.98 -2.16 0.02; Si -1.24 -1.74 1.05; Si 1.19 1.84 1.02; Si -2.51 0.63 -0.02; O -0.14 -3.00 0.92; O 0.43 1.92 2.49; O 2.05 1.09 -2.41; O 1.16 -2.77 -1.49; O 2.39 -2.48 0.75; O 2.81 1.59 1.47; Si 0.33 0.65 3.51; O -3.31 0.01 -1.39"}}}, "0": {"mean_from_its_crystal_eV": {"r²SCAN": 1.14, "r²SCAN+rVV10": 1.17, "PBEsol": 1.16}, "mean_from_the_free_atom_eV": {"r²SCAN": -5.97, "r²SCAN+rVV10": -6.4, "PBEsol": -7.21, "HSE06": -5.32, "DD-PBE0": -4.92}, "r²SCAN_lowest_sites": {"cell 1": {"from_its_crystal_eV": 0.88, "film's_bonds_changed": {"broken": {"Si–Si": 5, "Si–O": 2}, "made": {"Si–Si": 1, "Si–O": 4}}, "neighbours_Å": "Si 2.27, Si 2.29, Si 2.31, Si 2.31, Si 2.41, Si 2.51", "cell's_moment_μB": 1.0, "guest's_Hirshfeld_moment_μB": 0.09, "highest_filled_level": {"over_the_film's_valence_edge_eV": 1.03, "share_on_the_guest": 0.11}, "lowest_empty_level": {"over_the_film's_valence_edge_eV": 2.36, "share_on_the_guest": 0.08}, "atoms_within_3.6_Å_of_the_guest_xyz": "Si -1.79 -0.52 1.29; Si -1.19 0.12 -1.95; Si 1.07 0.91 1.84; Si 0.43 2.25 -0.36; Si 1.72 -1.00 -1.36; Si -0.06 -2.19 1.24; O 1.66 2.40 1.04; O -3.16 -1.00 0.49; O 0.12 1.59 2.98; O 2.58 -2.18 -0.54; O -0.75 3.37 0.00; O 1.15 -1.83 -2.70; O -1.14 1.51 -2.90; O 1.27 2.80 -1.63; O -1.38 -1.08 -3.02; O -3.00 0.57 -1.77; O 2.43 0.39 2.61"}, "cell 2": {"from_its_crystal_eV": 1.4, "film's_bonds_changed": {"broken": {"Si–Si": 3}}, "neighbours_Å": "Si 2.15, Si 2.23, Si 2.36, Si 2.38", "cell's_moment_μB": 1.0, "guest's_Hirshfeld_moment_μB": 0.4, "highest_filled_level": {"over_the_film's_valence_edge_eV": 0.73, "share_on_the_guest": 0.32}, "lowest_empty_level": {"over_the_film's_valence_edge_eV": 1.56, "share_on_the_guest": 0.34}, "atoms_within_3.6_Å_of_the_guest_xyz": "Si 0.60 -1.91 -0.80; Si -0.66 0.84 -1.95; Si -2.32 -0.18 0.38; Si 0.40 -0.99 2.13; O 2.39 1.10 0.60; Si 2.37 0.27 2.05; O -0.47 -3.08 -0.85; O -2.67 -0.21 2.00; O -1.33 2.33 -2.07; O -1.28 -0.08 -3.14; O 1.90 -2.46 -1.56; O -3.23 -1.42 -0.24; O -0.76 3.44 0.38; O -0.28 2.34 2.70"}}}, "+1": {"mean_from_its_crystal_eV": {"r²SCAN": 1.81, "r²SCAN+rVV10": 1.84, "PBEsol": 1.68}, "mean_from_the_free_atom_eV": {"r²SCAN": -5.29, "r²SCAN+rVV10": -5.74, "PBEsol": -6.69, "HSE06": -4.85, "DD-PBE0": -4.56}, "r²SCAN_lowest_sites": {"cell 1": {"from_its_crystal_eV": 1.72, "charge_correction_in_that_eV": 0.33, "film's_bonds_changed": {"broken": {"Si–Si": 5, "Si–O": 2}, "made": {"Si–O": 4}}, "neighbours_Å": "Si 2.23, Si 2.26, Si 2.26, Si 2.42, Si 2.43, Si 2.46", "cell's_moment_μB": 0, "highest_filled_level": {"over_the_film's_valence_edge_eV": -0.7, "share_on_the_guest": 0.22}, "lowest_empty_level": {"over_the_film's_valence_edge_eV": 1.99, "share_on_the_guest": 0.09}, "atoms_within_3.6_Å_of_the_guest_xyz": "Si 0.36 1.62 1.48; Si 1.45 -0.99 1.43; Si -1.73 -0.46 -1.38; Si -0.24 2.06 -1.25; Si -1.70 -1.26 1.20; Si 1.66 -1.04 -1.49; O -2.92 -1.10 -0.17; O -1.07 3.19 -0.28; O -0.47 1.80 2.83; O 1.62 2.61 1.51; O 0.98 -1.77 -2.79; O -1.68 -1.19 -2.80; O 1.09 2.79 -1.80; O 2.11 -0.30 2.77; O -1.21 2.00 -2.63; O 2.64 -2.24 -0.79; O 2.82 -0.11 -2.18"}, "cell 2": {"from_its_crystal_eV": 1.9, "charge_correction_in_that_eV": 0.3, "film's_bonds_changed": {"broken": {"Si–Si": 1}}, "neighbours_Å": "Si 2.20, Si 2.22, Si 2.24, Si 2.40, Si 2.60", "cell's_moment_μB": 0, "lowest_empty_level": {"over_the_film's_valence_edge_eV": 1.08, "share_on_the_guest": 0.21}, "atoms_within_3.6_Å_of_the_guest_xyz": "Si 1.64 -0.17 1.46; Si 1.41 -1.25 -1.17; Si -0.35 1.11 -1.92; Si -2.26 0.80 0.04; Si -1.02 0.51 2.34; O -2.41 1.10 1.67; O -3.19 -0.44 -0.49; O 0.89 -2.62 -1.80; O -0.12 2.70 -2.03; O -0.02 -2.89 1.79; O -1.80 -2.29 -1.76; O 2.06 -1.38 2.42; O -0.75 0.49 -3.36; O 2.92 -1.02 -1.59"}}}, "+2": {"mean_from_its_crystal_eV": {"r²SCAN": 4.17, "r²SCAN+rVV10": 4.19, "PBEsol": 4.22}, "mean_from_the_free_atom_eV": {"r²SCAN": -2.93, "r²SCAN+rVV10": -3.38, "PBEsol": -4.15, "HSE06": -2.37, "DD-PBE0": -2.11}, "r²SCAN_lowest_sites": {"cell 1": {"from_its_crystal_eV": 3.84, "charge_correction_in_that_eV": 1.27, "film's_bonds_changed": {"broken": {"Si–Si": 3, "Si–O": 1}, "made": {"Si–O": 3}}, "neighbours_Å": "Si 2.21, O 2.30, Si 2.33, Si 2.33, Si 2.48", "cell's_moment_μB": 1.0, "guest's_Hirshfeld_moment_μB": 0.25, "highest_filled_level": {"over_the_film's_valence_edge_eV": -1.42, "share_on_the_guest": 0.2}, "lowest_empty_level": {"over_the_film's_valence_edge_eV": -0.51, "share_on_the_guest": 0.24}, "atoms_within_3.6_Å_of_the_guest_xyz": "Si -1.84 -0.89 -0.85; O 1.40 1.11 1.44; Si -0.68 1.84 -1.26; Si 1.33 -1.39 -1.31; Si -0.08 -1.77 1.74; Si 0.64 0.23 2.64; O -1.50 2.69 -0.09; O 0.63 2.55 -1.80; O 2.51 -0.53 -1.98; O 2.10 -2.49 -0.36; O -2.95 -1.50 0.44; O 0.60 -2.28 -2.46; O -1.97 -1.86 -2.11; O -0.58 1.16 3.19; O -1.73 1.64 -2.50; O -3.29 0.10 -1.24"}, "cell 2": {"from_its_crystal_eV": 4.51, "charge_correction_in_that_eV": 1.27, "film's_bonds_changed": {"broken": {"Si–Si": 2, "Si–O": 1}, "made": {"Si–O": 1, "Si–Si": 1}}, "neighbours_Å": "Si 2.22, Si 2.23, Si 2.29, Si 2.41, Si 2.42", "cell's_moment_μB": 1.0, "guest's_Hirshfeld_moment_μB": 0.16, "lowest_empty_level": {"over_the_film's_valence_edge_eV": -0.98, "share_on_the_guest": 0.16}, "atoms_within_3.6_Å_of_the_guest_xyz": "Si 1.51 -1.22 -1.09; Si 1.64 -0.06 1.51; Si -0.33 1.12 -1.97; Si -2.28 0.77 -0.11; Si -1.17 0.30 2.10; O 0.98 -2.60 -1.64; O -0.85 1.78 2.61; O -1.73 -2.23 -1.73; O -3.25 -0.42 -0.64; O -0.02 -2.80 1.87; O -0.13 2.71 -2.03; O 1.95 -1.21 2.58; O 3.02 -0.97 -1.45; O -0.70 0.50 -3.42; O -2.41 -2.47 0.80"}}}, "+3": {"mean_from_its_crystal_eV": {"r²SCAN": 6.83, "r²SCAN+rVV10": 6.8, "PBEsol": 6.56}, "mean_from_the_free_atom_eV": {"r²SCAN": -0.27, "r²SCAN+rVV10": -0.77, "PBEsol": -1.81, "HSE06": 0.17, "DD-PBE0": 0.46}, "r²SCAN_lowest_sites": {"cell 1": {"from_its_crystal_eV": 5.96, "charge_correction_in_that_eV": 2.76, "film's_bonds_changed": {"broken": {"Si–Si": 6, "Si–O": 3}, "made": {"Si–O": 6}}, "neighbours_Å": "Si 2.18, Si 2.28, Si 2.29, Si 2.47, Si 2.50, Si 2.55", "cell's_moment_μB": 0, "lowest_empty_level": {"over_the_film's_valence_edge_eV": 0.09, "share_on_the_guest": 0.15}, "atoms_within_3.6_Å_of_the_guest_xyz": "Si 1.42 -0.11 1.65; Si -1.83 -0.54 -1.25; Si 0.20 1.57 -1.65; Si 1.59 -1.22 -1.45; Si -0.19 2.16 1.24; Si -1.79 -1.24 1.33; O -3.02 -1.03 -0.05; O 1.34 2.79 1.29; O -0.60 1.81 2.77; O -1.03 1.81 -2.69; O -1.76 -1.29 -2.65; O 0.86 -1.98 -2.69; O 2.65 -0.21 -2.19; O -3.07 0.69 -1.63; O 1.30 2.67 -1.94; O -1.20 3.32 0.65; O 2.63 -2.34 -0.73"}, "cell 2": {"from_its_crystal_eV": 7.7, "charge_correction_in_that_eV": 2.93, "film's_bonds_changed": {"broken": {"Si–Si": 2, "Si–O": 1}, "made": {"Si–O": 1}}, "neighbours_Å": "Si 2.26, Si 2.29, Si 2.32, Si 2.36, Si 2.37", "cell's_moment_μB": 0, "lowest_empty_level": {"over_the_film's_valence_edge_eV": -1.65, "share_on_the_guest": 0.1}, "atoms_within_3.6_Å_of_the_guest_xyz": "Si 1.54 -1.21 -1.11; Si 1.84 -0.07 1.36; Si -0.08 1.13 -2.03; Si -2.19 0.74 -0.48; Si -0.89 0.07 2.20; O -0.71 1.57 2.66; O 1.01 -2.58 -1.68; O 0.10 -2.78 1.74; O -3.18 -0.47 -0.78; O 0.12 2.70 -2.03; O -1.69 -2.31 -1.83; O 2.12 -1.26 2.39; O -2.31 -2.48 0.72; O -0.49 0.47 -3.43; O 3.04 -0.91 -1.48"}}}}, "doubts": ["Some of these results are doubtful; see the notes after them."], "notes_on_the_results": {"doubts": ["No lower charge than the stablest was tried.", "At charge +1 in cell 1, the film ends 0.16 eV lower in r²SCAN once the guest is taken out again, and that gain isn't counted.", "At charge +2 in cell 1, the film ends 0.16 eV lower in r²SCAN once the guest is taken out again, and that gain isn't counted."]}, "run_times": ["the guest's starting places, by geometry alone, 2 runs: 17 to 27 s each on 4 vCPUs (Intel Xeon).", "relaxations with a learned potential, and not DFT, 20 runs (111 atoms): 4 to 30 s each on one shared H100.", "relaxations at each charge, in r²SCAN at the searches' cutoff, in our DFT code, 2 runs (111 atoms): 232 to 237 s each on one H100.", "relaxations at each charge, in r²SCAN at the searches' cutoff, in our DFT code, 6 runs (111 atoms): 130 to 2,854 s each on 4 vCPUs (AMD EPYC 9755).", "single points in r²SCAN, then r²SCAN+rVV10, then PBEsol, with the search for lower states, in our DFT code, 12 runs (110 to 111 atoms): 56 to 272 s each on 8 vCPUs (AMD EPYC, AMD EPYC 9755).", "single points in HSE06, then DD-PBE0, with the search for lower states, in our DFT code, 2 runs (110 atoms): 13 to 14 s each on one H200.", "relaxations of the film with the guest taken out, in r²SCAN at the searches' cutoff, in our DFT code, 2 runs (110 atoms): 316 to 820 s each on 4 vCPUs (AMD EPYC 9755).", "single points in r²SCAN, with the search for lower states, in our DFT code, 2 runs (110 atoms): 99 to 347 s each on 8 vCPUs (AMD EPYC 9755).", "single points in HSE06, then DD-PBE0, with the search for lower states, in our DFT code, 10 runs (111 atoms): 23 to 37 s each on one H100.", "the free atom in r²SCAN, in our DFT code (1 atoms): 272 s on 8 vCPUs (AMD EPYC).", "the free atom in r²SCAN+rVV10, in our DFT code (1 atoms): 353 s on 8 vCPUs (AMD EPYC).", "the free atom in PBEsol, in our DFT code (1 atoms): 389 s on 8 vCPUs (AMD EPYC).", "the free atom in HSE06, in our DFT code (1 atoms): 138 s on 8 vCPUs (AMD EPYC).", "the free atom in DD-PBE0, in our DFT code (1 atoms): 127 s on 8 vCPUs (AMD EPYC).", "the guest's own crystal, relaxed in r²SCAN, in our DFT code (1 atoms): 13 s on 8 vCPUs (AMD EPYC).", "the guest's own crystal, relaxed in r²SCAN+rVV10, in our DFT code (1 atoms): 15 s on 8 vCPUs (AMD EPYC).", "the guest's own crystal, relaxed in PBEsol, in our DFT code (1 atoms): 10 s on 8 vCPUs (AMD EPYC)."]}